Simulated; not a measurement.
{"formula": "Pd2GaTe", "space_group": "P2_1/c", "property": "plasma frequency and Fermi velocity", "method": {"name": "r²SCAN", "program": "The DFT code and BoltzTraP2 26.3.1", "known_error": "In our tests on 28 metals, its plasma frequencies missed the measured ones by 13% in the median and were mostly too high, most of all in the magnets Fe and FeSn, at 1.7 and 2.6 times the measured."}, "notes": ["BoltzTraP2 interpolated the bands from 1400 irreducible k-points. The sums over the Fermi surface are at 300 K, without spin–orbit coupling. The plasma frequency is Drude's, unscreened. All electrons are taken to have one mean free path λ, which isn't calculated. Correlations that make electrons heavier are left out."], "values": {"plasma_frequency_eV": 3.46, "rms_fermi_velocity_1e5_m_per_s": 5.22, "resistivity_times_mean_free_path_1e-16_ohm_m2": 22.5, "lowest_plasma_frequency_eV": 2.62, "highest_plasma_frequency_eV": 4.21, "resistivity_times_mean_free_path_along_best_axis_1e-16_ohm_m2": 15.3, "resistivity_times_mean_free_path_along_worst_axis_1e-16_ohm_m2": 37.4}, "structure": {"cell": {"a": 7.788, "b": 6.671, "c": 5.942, "beta": 99.27}, "sites": [["Pd", "4e", 0.1057, 0.1937, 0.0131], ["Pd", "4e", 0.3065, 0.7, 0.5765], ["Ga", "4e", 0.1034, 0.5624, 0.8317], ["Te", "4e", 0.3551, 0.067, 0.7603]], "relaxed_in": "r²SCAN", "starting_structure": "a calculated one from the Alexandria database"}, "ground_state": {"method": "r²SCAN", "program": "dft", "energy_above_hull_meV_per_atom": 32, "magnetic_order": "none"}, "notes_on_the_results": {"notes": ["The plasma frequency is 4.21 eV normal to the bc plane, 3.36 along c and 2.62 along b, with a root mean square of 3.46. On their own k-mesh, these sums have 0.32 states per eV and atom at the Fermi level.", "The resistivity times λ is 15.3 × 10⁻¹⁶ Ω m² at 4° from the normal to the bc plane, 24.4 at 4° from c and 37.4 along b, with a harmonic mean of 22.5."]}, "run_times": {"this_property": ["r²SCAN single point with band energies, 8 runs (16 atoms, 160 k-points): from 27 s (bands at 320 k-points) to 2.3 min (bands at 700 k-points) on 16 vCPUs, summing to 7.9 min.", "BoltzTraP2, band interpolation and Boltzmann transport, 4 runs (16 atoms, 5 bands): from 3 s (74 irreducible k-points) to 9 s (1,400 irreducible k-points) on 4 vCPUs (AMD EPYC), summing to 20 s.", "Together these used 2.1 vCPU-hours."]}}